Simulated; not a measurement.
{"formula": "Al2Mo3O12", "space_group": "Pbcn", "property": "point defect", "of": {"defect": "Cl on O's site", "site": ["O", "8d", 0.1722, 0.1365, 0.1935]}, "method": {"name": "HSE06 supercell at one k-point, with the atoms held where r²SCAN left them after a search in PBEsol, and corrected for its size", "program": "VASP 6.6.1, with our DFT code for the band gap and the permittivities, and pydefect 0.10.1 for the correction", "known_error": "Twenty donors' levels were 0.13 eV from measured ones on average, but the eight deeper than 0.1 eV were 0.3 off and the worst 1.2."}, "notes": ["Only the nearest neighbours are listed, so longer bonds may be left out.", "In such a compound of Mo, HSE06's gap may be too wide as well as too narrow, and the levels' depths err with it.", "The remaining notes are on the crystal's structure and ground state.", "In a wide-gap oxide of Ti, V, Nb, Ta, Mo or W, the gap in r²SCAN is typically 0 to 15% below the measured edge of absorption, by our tests."], "caution": "Some of these results are doubtful; see the notes after them.", "structure": {"cell": {"a": 12.541, "b": 9.048, "c": 9.13}, "sites": [["Al", "8d", 0.1195, 0.2502, 0.0356], ["Mo", "4c", 0, 0.5242, 0.25], ["Mo", "8d", 0.1452, 0.1019, 0.3799], ["O", "8d", 0.0208, 0.1796, 0.4239], ["O", "8d", 0.0628, 0.3652, 0.8825], ["O", "8d", 0.0965, 0.4102, 0.1667], ["O", "8d", 0.1401, 0.0906, 0.9069], ["O", "8d", 0.1722, 0.1365, 0.1935], ["O", "8d", 0.2439, 0.1802, 0.4929]], "relaxed_in": "r²SCAN", "starting_structure": "a calculated one from the Materials Project"}, "values": {"host_band_gap_eV": 5.28, "stable_charges": [1, 0], "transition_levels": [{"charges": "+1/0", "above_valence_band_eV": 3.48, "below_conduction_band_eV": 1.8}]}, "ground_state": {"method": "r²SCAN", "program": "our DFT code", "energy_above_hull_meV_per_atom": 0, "magnetic_order": "none"}, "notes_on_the_results": {"notes": ["Charges from +1 to −1 were calculated, in a supercell of 68 atoms whose images lie 9.0 Å apart. There, at one mean-value k-point, away from Γ, VASP relaxed eleven defect structures with PBEsol, and then, with r²SCAN, the best at each charge that the defect held. A relaxation stops, often at its first step in the second functional, once it is predicted to gain under 4 meV more in the first or 8 meV in the second, and that gain is counted. One that runs out of steps may have up to 50 meV left. The size correction (after Kumagai and Oba) uses a static permittivity of 6.3 to 6.7 by axis. Of three sites it is on the one that is lowest at a charge of +1, by 0.03 and 0.36 eV in PBEsol. Its other charges were started only there, and on another site its levels may differ. Of the six sites that O has, only three were calculated.", "VASP then ran HSE06 on three of the defect's structures and on the perfect cell, with the atoms held. Those are the states that were stable in r²SCAN or might become so, and the hybrid hasn't tested any other charge. The valence-band top is the perfect cell's highest level, moved by r²SCAN's step from its k-point to the true top, and the gap of 5.3 eV is HSE06's by our DFT code.", "As the Fermi level rises through the gap, the defect's charge goes from +1 to 0. (+1/0) lies 3.48 eV above the valence-band top and 1.80 eV below the conduction-band bottom. No negative state was found to be stable in the gap (though the crossing (0/−1) lies only 0.24 eV inside the conduction band).", "Counting from the valence-band top, the study from r²SCAN's energies, in the same gap, has (+1/0) at 3.58 eV; (0/−1) at 5.25 eV.", "At a charge of +1, it has 1 Mo at 2.24 Å and 1 Al at 2.54 Å, where O had 1 Mo at 1.76 Å and 1 Al at 1.89 Å, and lies 0.8 Å off the site. At a charge of 0, with one unpaired electron and 86% of the atoms' spin on one Mo, it has 1 Mo at 2.33 Å, 1 Al at 2.42 Å and 1 O at 2.78 Å, where O had 1 Mo at 1.76 Å, 1 Al at 1.89 Å and 1 O at 2.69 Å, and lies 0.7 Å off the site.", "At a charge of −1, HSE06 leaves a force of 1.1 eV/Å, net of any in the perfect cell, on an atom of a localised state that misses being stable by 0.24 eV, so that state might gain up to some tenths of an eV by relaxing."]}, "run_times": {"this_property": ["Our DFT code, r²SCAN single point (68 atoms, 8 k-points): 30 s on 4 vCPUs (Intel Xeon).", "Our DFT code, HSE06 single point with band energies (68 atoms, 4 k-points, bands at 2 k-points): 4.0 min on 32 vCPUs (AMD EPYC).", "Our DFT code, r²SCAN single point with band energies (68 atoms, 24 k-points, bands at 4 k-points): 24 s on 16 vCPUs (AMD EPYC).", "Our DFT code, r²SCAN DFPT Γ-point phonons, permittivity and Born charges with their ground state (68 atoms, 8 k-points, further k-points of its own for the field's response): 5.5 min on 16 vCPUs (AMD EPYC).", "pydefect, finite-size charge corrections, 12 runs: 2 to 4 s each on 4 vCPUs, summing to 32 s.", "Its runs, timed or not, include those on the perfect crystal, and the semilocal search for the defect's structures."]}}